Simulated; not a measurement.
{"step": "AlH(CH3)Cl* → Al(CH3)Cl* + H*", "face": "RuAl(110)", "about": "Part of a network of reactions for the thermal atomic layer deposition of RuAl on itself. The slab was cut from the crystal at rev-vdW-DF2's lattice (a = 2.993 Å), and is 6.3 Å thick, with its lowest 50% of atoms held and Al and Ru outermost. In rev-vdW-DF2 its surface energy is 42% above that of the lowest face that was tried, (100), at chemical potentials midway between those of the film's equilibria with its two neighbouring solids. In rev-vdW-DF2's tests of this slab with Cl, CO and an adatom, a finer k-mesh than the energies' moved an energy of adsorption by up to 0.007 eV (0.4%), a wider cell (where the site was the same) by 0.01 eV (0.6%), and more held layers by 0.05 eV (2.7%), where the percentages are of those energies' mean size. The clean slab has no moment in rev-vdW-DF2, but r²SCAN+rVV10 has a magnetic state that is 1 meV an atom lower, which isn't used.", "method": "Plane-wave PAW DFT in our DFT code. rev-vdW-DF2 made the structures and vibrations, from starts that learned potentials proposed, and r²SCAN+rVV10, optB88-vdW and RPBE are single points on those structures. optB88-vdW is close kin to rev-vdW-DF2, so their agreement shows little, and RPBE has no dispersion, so it binds large fragments too weakly. A star marks what is adsorbed. Each fragment is alone in its cell on a clean face, where a film that grows is crowded and rough. Energies are electronic, with no zero-point energy unless they say so. The slab is Al32Ru32, with its lowest 32 atoms held, in a cell of 1.01 nm² by 25 Å, with a dipole correction. Its k-mesh is 2×2 shifted for structures and 3×3 for energies, which are extrapolated from a Gaussian smearing of 0.2 eV. Each energy had a search for lower electronic states. rev-vdW-DF2's also tested for a magnet, and the other methods have spin only where it found one. Wavenumbers are with the slab held still, so by the reduced mass the stretch of a bond to one of its atoms is too low, by up to about half where that atom is much the lighter. Reactants and products are each at their lowest found, and apart, from runs that aren't among those timed here. Free molecules and solids were relaxed in rev-vdW-DF2 too, in cells and meshes of their own, and each method has one cutoff for them and the slab. Atoms count as bonded within 1.22 times the sum of their covalent radii plus 0.1 Å, and hollows of different stacking aren't told apart.", "search": "The learned potential PET-MAD began 18 scans and 40 guesses with the bonds half made, and refined the lowest, which it also tried at 24 other places. Another learned potential climbed from 32 copies of the lowest tops. DFT tried 1 of the lowest paths, and a lower one may exist. Moves between sites and conformers are taken to be faster than the step. One calculator jumped between all these structures, which is the likely cause of any warning on its trajectory's energy.", "known_errors": ["Against 15 barriers of small molecules on Ru, Rh, Ir and NiAl, derived from measurements (three are those of functionals that match molecular beams, one of them RPBE), the mean absolute error was 0.41 eV (46% of the mean size) in rev-vdW-DF2, 0.50 (55%) in r²SCAN+rVV10, 0.35 (39%) in optB88-vdW and 0.16 (18%) in RPBE. On average rev-vdW-DF2 put the 7 from the gas 0.56 eV (77%) too low, the 5 splittings on the surface 0.29 eV (31%) too low and the 3 recombinations 0.28 eV (22%) too high. In rev-vdW-DF2, 29 differences between them of over 0.2 eV (0.87 on average) were 58% off, and 86% had the right sign. So rev-vdW-DF2 missed our pass mark (0.2 eV and 25%, with differences under 50% off and 85% right in sign). RPBE met it. Trends between faces are barely tested. No measured case had a halogen, a precursor or a large ligand, or was on Mo or a silicide.", "In all 26 whole reactions that were checked against tabulated enthalpies (of metal halides, carbonyls and RuO₄), all four methods put the way from the gaseous precursor to the film too far uphill, by a mean 1.6 to 1.9 eV a molecule (47% to 57% of the mean size). Their spread doesn't show this error, and how it's shared among the steps is unknown.", "A random 162 steps were searched again on PET-MAD alone, about three times as hard and from another seed. In rev-vdW-DF2 its top was over 0.1 eV lower (about 14% of a typical barrier) in 24, and that much higher in 11. Only 10 of the lower ones were converged saddles that lead to the products, and those were at most 0.5 eV lower.", "As a test of the program alone, VASP made r²SCAN+rVV10 single points on the same structures for 1099 steps of smaller fragments without spin. Its barriers differed from our DFT code's by a mean 0.004 eV (0.6% of their mean size), and by at most 0.03."], "outcome": "The top is a saddle that was converged on DFT's forces, with a negative curvature along its mode. DFT relaxations from its two sides gave the structures before and after it. Those could stop at 0.05 eV/Å, so either may be a shelf and no true minimum.", "top_above_the_reactants_eV": {"rev-vdW-DF2": 0.04, "r²SCAN+rVV10": 0.04, "optB88-vdW": 0.06, "RPBE": 0.03, "range": "0.03 eV, of values near zero (0.02 eV without RPBE)"}, "top_above_the_free_molecule_eV": {"rev-vdW-DF2": -2.88, "r²SCAN+rVV10": -3.24, "optB88-vdW": -2.77, "RPBE": -2.08, "range": "1.16 eV, 42% of their mean size (0.47 eV without RPBE)", "signs": "agree"}, "reaction_energy_eV": {"rev-vdW-DF2": 0.03, "r²SCAN+rVV10": -0.02, "optB88-vdW": 0.05, "RPBE": 0.03, "range": "0.07 eV, of values near zero (0.07 eV without RPBE)", "signs": "too near zero to tell"}, "rates": {"about": "By transition-state theory, at kT/h over the highest in free energy of the top and the two sides, with no tunnelling, diffusion or count of equivalent paths. Where two fragments meet, a constant is per site, and is to be multiplied by both coverages. The adsorbate's atoms vibrate harmonically on a rigid slab, with imaginary modes and those under 50 cm⁻¹ raised to that, which understates the entropy of what is loosely bound.", "°C": [200, 300, 400], "forward": {"rev-vdW-DF2_zero_point_change_to_the_top_eV": -0.05, "rev-vdW-DF2_prefactor_over_the_top_at_300_°C_per_s": "1.2e+13", "log10_rate_constant_per_s": {"rev-vdW-DF2": [12.9, 13.0, 13.1], "r²SCAN+rVV10": [13.0, 13.1, 13.1], "optB88-vdW": [12.6, 12.8, 12.9], "RPBE": [12.9, 13.0, 13.1], "range": [0.4, 0.3, 0.2], "range_without_RPBE": [0.4, 0.3, 0.2]}}, "backward": {"rev-vdW-DF2_zero_point_change_to_the_top_eV": -0.04, "rev-vdW-DF2_prefactor_over_the_top_at_300_°C_per_s": "9.5e+12", "log10_rate_constant_per_s": {"rev-vdW-DF2": [13.0, 13.1, 13.1], "r²SCAN+rVV10": [12.6, 12.7, 12.8], "optB88-vdW": [13.0, 13.1, 13.1], "RPBE": [13.0, 13.1, 13.1], "range": [0.4, 0.4, 0.3], "range_without_RPBE": [0.4, 0.4, 0.3]}}, "from_the_gas": {"about": "Of an ideal gas that is trapped at every collision, and then either leaves or takes this step, on 15 sites a nm².", "collisions_per_site_and_s_at_10_Pa": [9100.0, 8300.0, 7600.0], "log10_chance_per_collision": {"rev-vdW-DF2": [0.0, 0.0, 0.0], "r²SCAN+rVV10": [0.0, 0.0, 0.0], "optB88-vdW": [0.0, 0.0, 0.0], "RPBE": [0.0, 0.0, 0.0], "range": [0.0, 0.0, 0.0], "range_without_RPBE": [0.0, 0.0, 0.0]}}}, "in_rev-vdW-DF2": {"apart": {"AlH(CH3)Cl*": "Al to 1 Al and 2 Ru; Cl to 1 Ru; H to 1 Ru", "Al(CH3)Cl*": "Al to 2 Al and 2 Ru; Cl to 1 Ru", "H*": "H to 2 Ru"}, "along_the_path": {"before": {"eV_against_the_top_on_the_structures_mesh": -0.03, "parting_Al1–H7_Å": 1.97, "bonded": "Al to 1 Al and 2 Ru; Cl to 1 Ru; H to 1 Ru"}, "top": {"eV_against_the_top_on_the_structures_mesh": 0.0, "parting_Al1–H7_Å": 2.28, "bonded": "Al to 1 Al and 2 Ru; Cl to 1 Ru; H to 1 Ru"}, "after": {"eV_against_the_top_on_the_structures_mesh": -0.1, "parting_Al1–H7_Å": 2.88, "bonded": "Al to 2 Al and 2 Ru; Cl to 1 Ru; H to 2 Ru"}}, "at_the_top": {"bonds_to_the_slab_Å": {"Al1–Ru(s)": [2.43, 2.77], "Al1–Al(s)": [2.85], "Cl6–Ru(s)": [2.55], "H7–Ru(s)": [1.66]}, "own_bonds_Å": {"Al1–C2": 1.96, "C2–H3": 1.1, "C2–H4": 1.1, "C2–H5": 1.1, "Al1–Cl6": 2.28}, "bader_charge_e": 0.33, "bader_charges_e": {"Al1": 1.98, "C2": -0.71, "H3": 0.01, "H4": 0.0, "H5": 0.01, "Cl6": -0.73, "H7": -0.23}, "work_function_eV": {"clean": 4.91, "with_it": 4.91}, "d_band_centre_of_the_bonded_atoms_when_clean_eV": -0.83, "largest_move_of_a_slab_atom_Å": 0.15, "wavenumbers_cm-1": "336i 44 58 72 94 133 168 178 223 245 346 623 631 674 1169 1395 1397 1745 2931 3003 3016", "structure_Å": "Al1 0.00 0.00 2.14; C2 -0.50 0.89 3.81; H3 0.28 0.75 4.57; H4 -0.64 1.97 3.65; H5 -1.44 0.48 4.22; Cl6 -0.34 -2.22 2.56; H7 1.61 1.48 1.48; Al(s) -1.64 0.76 -0.06; Ru(s) 1.00 0.82 0.08; Ru(s) -0.84 -1.70 0.11"}}, "notes": ["No barrier was sought between the gas and its adsorbed state."], "run_times": ["a search for a fragment's poses with the learned potential PET-MAD (71 atoms): 251 s on 16 vCPUs (AMD EPYC).", "a search for a step's saddles with the learned potential PET-MAD (71 atoms): 460 s on 16 vCPUs (AMD EPYC).", "rev-vdW-DF2 search for a saddle and its ends in our DFT code, with the learned potential PET-MAD choosing the steps (71 atoms): 239 s on 16 vCPUs (AMD EPYC).", "rev-vdW-DF2 relaxation of a slab in our DFT code (64 atoms): 22 s on 16 vCPUs (AMD EPYC).", "rev-vdW-DF2 single point on a slab in our DFT code, with a search for lower electronic states, 3 runs (64 to 71 atoms): 15 to 615 s each on 16 vCPUs (AMD EPYC, Intel Xeon).", "r²SCAN+rVV10 single point on a slab in our DFT code, with a search for lower electronic states, 2 runs (64 to 71 atoms): 123 to 202 s each on 16 vCPUs (Intel Xeon).", "optB88-vdW single point on a slab in our DFT code, with a search for lower electronic states, 2 runs (64 to 71 atoms): 29 to 124 s each on 16 vCPUs (AMD EPYC, Intel Xeon).", "RPBE single point on a slab in our DFT code, with a search for lower electronic states, 2 runs (64 to 71 atoms): 24 to 31 s each on 16 vCPUs (AMD EPYC).", "searches for saddles and their ends with a learned potential, and not DFT (71 atoms): 17 s on one shared H100.", "rev-vdW-DF2 force constants of an adsorbate by finite differences in our DFT code, 2 runs (71 atoms): 180 to 380 s each on 16 vCPUs (AMD EPYC)."]}